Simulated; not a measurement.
{"title": "Selective deposition: HfCl₄ [hafnium tetrachloride] on a layer of the inhibitor aniline on Ru(0001), with a quarter layer of O in hcp hollows (2×2)", "layer": {"each_molecule_binds_by": "aniline → C₆H₆N* + ½ H₂", "molecules_in_the_full_cell": 7, "molecules_per_nm2": 4.0, "note": "The layer is taken as given here, whether or not it would form and last at a process's temperature. Its groups differ in their H atoms, and by their shortest bonds the cell has 5 C₆H₆N, 1 C₆H₇N and 1 C₆H₅N."}, "notation": "A star marks what is bound to the surface, and an inhibitor's group is written as its formula in square brackets.", "series": [{"series": "Selective deposition: HfCl₄ [hafnium tetrachloride] on a layer of aniline on each surface", "what_changes": "the surface"}, {"series": "Selective deposition: each precursor on a layer of aniline on Ru(0001), with a quarter layer of O in hcp hollows (2×2)", "what_changes": "the precursor"}, {"series": "Selective deposition: HfCl₄ [hafnium tetrachloride] on a layer of each inhibitor on Ru(0001), with a quarter layer of O in hcp hollows (2×2)", "what_changes": "the inhibitor"}], "method": {"slab": "The slab was cut from the bulk crystal, with 4 atomic layers. The lowest 2 are held at the bulk's places. Its pattern was then repeated in a wider cell. Learned potentials proposed the layer's packing. For this record DFT relaxed all but the 56 held atoms of the slab's 210 (Ru₁₁₂C₄₂H₄₂N₇O₇), in a periodic cell of 14.27 by 14.27 Å at 120° (1.76 nm²) that is 30 Å high. Those atoms and that height are the full layer's.", "dft": "Plane-wave PAW DFT, with a cutoff of 540 eV (around which the plane waves fade out), a 2×2 mesh of k-points shifted from Γ by 0.5 and 0.5 of a step, Gaussian smearing of 0.2 eV and a dipole correction. Each gas is one molecule in a box, at the same cutoff. Structures were converged on r²SCAN+rVV10's own forces, to 0.05 eV/Å, or at worst 0.1, unless a doubt says otherwise, by our optimiser, in which a learned potential only chooses the next point. Each energy is then a single point with a search for lower electronic states, magnetic ones included. The values in optB88-vdW and rev-vdW-DF2 are such single points on r²SCAN+rVV10's structures, and not those methods' own minima or saddles.", "search": "The structures were proposed by the potential PET-MAD (PET-MAD-S 1.6, learned from r²SCAN without spin), with D3(BJ) added. For binding, the whole precursor was dropped on the layer from up to 26 starts, and the lowest were briefly annealed with the layer. A reaction's own start counts as bound too, unless the potential's way in to it has a hump that would hinder it. A lower start behind such a hump is noted, or listed as a reaction if it binds by over 1.8 eV. Each search's energies count from the lowest, in DFT, of a few forms of the layer alone, among them any lower one that it had itself made. These reactions were searched, unless a note says otherwise: the sort that is fastest on the clean face and up to two others, at the roomiest places that the layer leaves, and the likeliest of a few sorts of attack on the inhibitor. For each, the precursor was lowered into the layer from up to 26 starts, held with its bonds half made, and annealed. The lowest structures were climbed to saddles, or scanned along those bonds. Where the top was low, the precursor was also drawn back out by stages, to look for a higher point on its way in. DFT then converged the best path's top and its products, but didn't follow the path between them. A saddle has a negative curvature in DFT along the reacting bonds, and may have soft unstable motions besides. Where none was reached, the top is a structure that springs held, without the springs' energy, which can lie above or below the true saddle. Where the way in has a top too, the values are for the one whose free energy at 500 K is estimated to be higher, and each rate takes whichever is higher by its own method and temperature. One search or more was repeated with springs that keep the face's reacting atoms or the attacked inhibitor in place, as its first path had strayed. That can also bar a real path, such as one that pulls an atom out of the face. A second learned potential also annealed some of the best structures, and its structure is used where DFT found that clearly lower. A lower pose or path, or another reaction altogether, may exist.", "warnings": "The optimiser's points go through the program's interface for dynamics, which can warn of a trajectory's energy whenever the search jumps to an unrelated structure. A real change of electronic state at a given structure shows against its single point, and is then listed as a doubt.", "states": "All of these are r²SCAN+rVV10's, unless a key names another method. An atom's number is its place in the cell, and a bonded neighbour is any atom within about 1.3 times the sum of the covalent radii, which at a saddle can be a mere contact. Energies count from the surface before the step, with any arriving gas far away. The dipole is the whole cell's, and is positive where its positive end is on top. The room above a site is the mean distance to the inhibitors' nearest heavy atom from points 1.5, 3 and 4.5 Å above it, each counted up to 6 Å. Positions are those of the precursor and the atoms that hold it, with the vacuum along +z.", "rates": "Rates are by transition-state theory, from each named method's energies on r²SCAN+rVV10's structures, with a value for each temperature. The spread is the range of the methods' logarithms. rev-vdW-DF2 and optB88-vdW are close kin, so their agreement shows little. Gases are ideal, with their translation, rigid rotation, symmetry number and spin. Vibrations from the clean face are r²SCAN+rVV10's harmonic ones for the same sort of state without the inhibitor, so they leave out any entropy that crowding takes. Estimated vibrations come from a rule of ours, which turns a gas's rigid motions into soft vibrations and is fitted to calculated ones, so their prefactors are only typical ones. On 919 calculated states, most of them outside that fit, it misses the free energy's thermal part by 12% on average (about 13-fold in a rate at 280 °C), and by far more with bulky ligands, so it's shifted to match a like calculated state where there is one. Every site is taken to cover 0.2 nm², to match the calculated one, to ignore its neighbours and to trap each molecule that strikes it while it's empty. Desorption follows from that by detailed balance. “At once” marks a constant over kT/h, about 10¹³ s⁻¹, where this theory fails and no spread is given. A reaction's rate is how fast an unreacted site is converted for good, if that were its only reaction. A product can fall back until its by-product leaves, or until a further step uses it up, which is assumed to take a second. Only the time that a site spends unreacted is counted, so a rate can exceed that step's. The rate includes the wait for a molecule, so it can't exceed the collisions, and methods that all reach that limit may still differ on the barrier. Tunnelling, other conformers and a weakly bound molecule's free gliding are left out, so the spread isn't the whole error. These are single steps on an ideal face, and not rates of growth."}, "known_errors": ["A second check judged r²SCAN+rVV10's mean errors by pass marks that we fixed beforehand. Its measurements are mostly of small molecules, and its desorptions mostly of weakly bound ones, near 200 K. The 55 free-energy barriers to desorption from metals were 22% off, mostly too high, which passes, but is no better than guessing one value for all (rev-vdW-DF2 was 30% off, mostly too low, and misses). Without Au and Ag r²SCAN+rVV10's error is 32%, which would miss. The 31 on bare oxides and graphite were 18% off, which passes (rev-vdW-DF2 was 29% off, and misses). The 20 prefactors of desorption were 1.5 decades off, mostly too high, which only just passes, but is no better than guessing one value for all. The 16 free-energy barriers to a first reaction on metals were 26% off, mostly too low, which misses (rev-vdW-DF2 was 26% off, mostly too low, and misses). The 14 free-energy barriers to a layer's decomposition on metals were 51% off, mostly too high, which misses, and is no better than guessing one value for all (rev-vdW-DF2 was 50% off, and misses). The worst was four times too high, in a perfect layer that left its fragments no free site, and 3 more layers gave no value. The 10 chances that a precursor reacts at a collision were 4.2 decades off, too high in 8, which misses, and is no better than guessing one value for all (rev-vdW-DF2 was 4.0 decades off, too high in 8, and misses). About half of those references are our estimates from the dose that saturates a face, whereas the calculation is for its best site. The 12 chances that H₂ or CH₄ reacts at a collision with a metal were 1.6 decades off, too high in 12, which passes (rev-vdW-DF2 was 1.0 decades off, too high in 10, and passes). The 43 full layers' densities were 27% off, which misses. On metals the outcome was right for 42 of 43 molecules that react on heating, and 18 of 27 that leave whole, which misses. Another 5 of its slowest cases hadn't ended. No rate was checked for a precursor of Mo, Ru or Hf, on a native oxide, or for any precursor on a layer.", "The layer is one packing in a small periodic cell, on an ideal slab, and a missing molecule repeats in every cell. A real layer has a range of gaps, and boundaries and dirt, and can spread aside to make room. A co-reactant can also change it, as by hydrolysing a silane's remaining ligands. So these numbers don't say whether a real film grows. No barrier in a layer has been checked against a measurement.", "Forty cases on layers were searched again, from another seed and with twice the effort. In r²SCAN+rVV10, 76 bound states moved by 0.06 eV on average (5% of the binding), and three were lower by 0.2 to 0.9 eV. 126 reactions' tops moved by 0.15 eV (13% of their mean distance from the gas's level): 12 were lower by 0.2 to 1.3 eV, and 14 higher by 0.2 to 1.0. Both searches share their potentials and their rules for sites, and can miss the same path.", "Outside the rates, energies are electronic ones, extrapolated to no smearing, with no zero-point, thermal or entropy terms and no spin–orbit coupling. They hold for this slab and coverage, and the slab's size wasn't varied for this case.", "These are calculated steps on ideal slabs, and no forecast of whether or where a film grows, even where the methods agree. A rule that we built on such steps called 22 of 50 published cases of selective deposition rightly (44%), where always saying “no selectivity” gets 25."], "on_the_layer_with_one_molecule_missing": {"the_layer_alone": {"room_above_the_roomiest_site_Å": 3.4, "work_function_eV": 3.48, "dipole_e_Å": 1.59}, "binding": {"value": {"quantity": "adsorption energy of the whole precursor, which is negative where it binds", "eV": {"r²SCAN+rVV10": -2.2, "optB88-vdW": -2.05, "rev-vdW-DF2": -1.77}, "agreement": "The slab's 3 methods with dispersion agree on the sign, and span 0.43 eV, or 20% of r²SCAN+rVV10's value."}, "held_by": "bonding of its Hf to the face's O, bonding of its Cl to the face's Ru and bonding of its Hf to the face's Ru", "shortest_distances_Å": {"its Hf to the face's Ru": 3.38, "its Cl to the face's Ru": 2.46, "its Hf to the face's O": 2.01}, "height_of_its_Hf_above_the_undisturbed_layer's_highest_heavy_atom_Å": -2.4, "bader_charge_of_the_bound_molecule_e": -0.11}, "reactions": [{"sort": "scission of its Hf–Cl bond", "equation": "HfCl₄ → HfCl₃* + Cl*"}], "not_searched": ["No further reaction was searched, since in the learned potential the precursor reacts freely with the face itself."], "rates": {"celsius": [150, 250, 350], "gas_pressure_Pa": 10, "log10_collisions_with_a_site_per_second": [4.2, 4.1, 4.1], "the_whole_molecule": {"vibrations": "estimated", "entropy_of_adsorption_J_per_mol_K_at_250_C_and_1_bar": -184, "desorption": {"log10_prefactor_per_second_at_250_C": 17.5, "arrhenius_activation_energy_eV_at_250_C": {"r²SCAN+rVV10": 2.14, "rev-vdW-DF2": 1.71, "optB88-vdW": 1.98}, "log10_rate_constant_per_second": {"r²SCAN+rVV10": [-8.0, -3.1, 0.2], "rev-vdW-DF2": [-2.8, 1.1, 3.7], "optB88-vdW": [-6.2, -1.6, 1.4], "spread": [5.2, 4.2, 3.5]}}, "log10_share_of_sites_taken_if_it_did_not_react": {"r²SCAN+rVV10": [0.0, 0.0, 0.0], "rev-vdW-DF2": [0.0, 0.0, -0.1], "optB88-vdW": [0.0, 0.0, 0.0], "spread": [0.0, 0.0, 0.1]}}, "reactions": [{"equation": "HfCl₄ → HfCl₃* + Cl*"}]}}, "run_times": ["annealing of the layer with the learned potential PET-MAD and D3(BJ), 2 runs (197 to 210 atoms): 542 to 580 s each on 16 vCPUs (AMD EPYC, Intel Xeon).", "search for the precursor's poses on the layer with the learned potential PET-MAD and D3(BJ), 2 runs (202 to 215 atoms): 1,158 to 1,259 s each on 16 vCPUs (AMD EPYC).", "search for the precursor's reaction in the layer with the learned potential PET-MAD and D3(BJ), 4 runs (202 to 215 atoms): 3,559 to 4,082 s each on 16 vCPUs (AMD EPYC, Intel Xeon).", "r²SCAN+rVV10 relaxation of a molecule in the DFT code, with the learned potential PET-MAD choosing the steps (5 atoms): 19 s on 8 vCPUs (AMD EPYC).", "r²SCAN+rVV10 single point of a molecule in the DFT code, with a search for lower electronic states (5 atoms): 35 s on 8 vCPUs (AMD EPYC).", "r²SCAN+rVV10 relaxation, with the learned potential PET-MAD choosing the steps, 4 runs (215 atoms): 209 to 342 s each on 32 vCPUs (AMD EPYC).", "anneals by molecular dynamics, and relaxations with a learned potential, and not DFT, 6 runs (202 to 215 atoms): 100 to 193 s each on one shared H100.", "r²SCAN+rVV10 single point, with a search for lower electronic states, 8 runs (202 to 215 atoms): 1,524 to 3,561 s each on 32 vCPUs (AMD EPYC, Intel Xeon).", "r²SCAN+rVV10 relaxation, with the learned potential PET-MAD choosing the steps, 6 runs (197 to 210 atoms): 184 to 1,251 s each on 16 vCPUs (AMD EPYC, Intel Xeon).", "r²SCAN+rVV10 search for a saddle in the DFT code, with the learned potential PET-MAD choosing the steps, 2 runs (215 atoms): 487 to 1,174 s each on 32 vCPUs (AMD EPYC).", "r²SCAN+rVV10 held relaxation, with the learned potential PET-MAD choosing the steps (215 atoms): 329 s on 32 vCPUs (AMD EPYC).", "rev-vdW-DF2 single point, with a search for lower electronic states, 8 runs (202 to 215 atoms): 606 to 2,158 s each on 32 vCPUs (AMD EPYC, Intel Xeon).", "optB88-vdW single point, with a search for lower electronic states, 8 runs (202 to 215 atoms): 622 to 2,936 s each on 32 vCPUs (AMD EPYC, Intel Xeon).", "rev-vdW-DF2 single point of a molecule in the DFT code, with a search for lower electronic states (5 atoms): 25 s on 8 vCPUs (AMD EPYC).", "optB88-vdW single point of a molecule in the DFT code, with a search for lower electronic states (5 atoms): 25 s on 8 vCPUs (AMD EPYC).", "a run of the DFT code that needed more memory, 9 runs (202 atoms): 627 to 2,573 s each on 16 vCPUs (AMD EPYC, Intel Xeon).", "r²SCAN+rVV10 single point, with a search for lower electronic states (197 atoms): 4,159 s on 16 vCPUs (AMD EPYC).", "r²SCAN+rVV10 search for a saddle in the DFT code, with the learned potential PET-MAD choosing the steps, 2 runs (202 atoms): 2,368 to 7,440 s each on 16 vCPUs (AMD EPYC, Intel Xeon).", "rev-vdW-DF2 single point, with a search for lower electronic states (197 atoms): 1,731 s on 16 vCPUs (AMD EPYC).", "optB88-vdW single point, with a search for lower electronic states (197 atoms): 1,239 s on 16 vCPUs (Intel Xeon)."]}